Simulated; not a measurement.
{"formula": "Y2RhSn2", "space_group": "C2/m", "property": "relaxed structure and formation energy", "method": {"name": "r²SCAN", "program": "dft", "known_error": "On alloys and other crystals with few anions or none in our tests, it missed measured formation enthalpies by 0.05 eV per atom and volumes by 1.5% on average. Its competing phases and elements may have used any of our builds. Put on one zero, their energies agreed within 0.13 meV per atom in nine of ten, but about one magnetic run in fifty ended in another state."}, "notes": ["A learned potential took the relaxation's first steps, and DFT finished it. No distortion of lower symmetry was looked for, except any that an order of spins or orbitals brings, so the crystal may be unstable against one.", "The values with spin–orbit coupling rest on a further run, with no atom moved. All the others leave it out.", "The hull is built from a list of measured and predicted phases of these elements, in the same method. Most of those were relaxed by a learned potential and then loosely by DFT, which in a few left the potential's cell as it was.", "In our tests the cohesive energies of 22 transition metals missed by 0.4 eV per atom on average, and a compound carries its elements' errors in proportion.", "The states at the Fermi level are averaged over about 0.1 eV.", "A label such as Y1 counts that element's sites, in the structure's order.", "The formation energy is relative to hcp Y (ferromagnetic in r²SCAN, unlike the real metal; the moments lower that metal by about 40 meV per Y atom), fcc Rh and grey Sn.", "Our list of phases has no other structure of this formula, so none was compared.", "r²SCAN puts grey tin, the reference for Sn, about 0.1 eV per atom too far below white tin, the metal (against the real difference in Mehl et al., arXiv:2010.07168). So a metal's formation energy can be about 0.1 eV too high for each Sn atom, as our fit to measured intermetallics also finds, with a wide scatter. That changes its energy above the hull only where elemental Sn is a competing phase."], "values": {"formation_energy_eV_per_atom": -0.912, "energy_above_hull_meV_per_atom": 0, "cohesive_energy_eV_per_atom": 4.95, "band_gap_eV": 0.0, "states_at_fermi_level_per_eV_per_atom": 0.47, "unenhanced_sommerfeld_coefficient_mJ_per_K2_per_mol_of_atoms": 1.11, "density_g_per_cm3": 7.15, "volume_Å3_per_atom": 24.06, "magnetic_order": "none", "formation_energy_with_spin_orbit_eV_per_atom": -0.912, "band_gap_with_spin_orbit_eV": 0.0, "states_at_fermi_level_with_spin_orbit_per_eV_per_atom": 0.47, "dimensions_of_bonding": 3, "is_polar": false, "nearest_neighbours_Å": {"Rh–Sn": 2.64, "Y–Rh": 3.05}, "neighbours": {"Y1": "4 Rh (1 at 3.05, 2 at 3.30 and 1 at 3.60 Å), 7 Sn at 3.14 to 3.40 Å and 2 Y at 3.63 and 3.70 Å", "Y2": "2 Rh at 3.08 Å, 6 Sn at 3.16 to 3.32 Å and 1 Y at 3.63 Å", "Rh": "4 Sn (2 at 2.64, 1 at 2.70 and 1 at 2.82 Å) and 5 Y (1 at 3.05, 2 at 3.08 and 2 at 3.30 Å)", "Sn1": "3 Rh (2 at 2.64 and 1 at 2.82 Å), 1 Sn at 3.07 Å and 6 Y at 3.17 to 3.40 Å", "Sn2": "1 Rh at 2.70 Å, 1 Sn at 2.90 Å and 7 Y at 3.14 to 3.32 Å"}, "lowest_mixture_of_other_formulas": [{"formula": "YRhSn", "space_group": "P-62m", "share_of_atoms": 0.6, "formation_energy_eV_per_atom": -0.951, "structure_is_from": "the Materials Project"}, {"formula": "YSn", "space_group": "Cmcm", "share_of_atoms": 0.4, "formation_energy_eV_per_atom": -0.853, "structure_is_by_analogy": true}], "energy_above_that_mixture_meV_per_atom": 0}, "structure": {"cell": {"a": 10.936, "b": 4.492, "c": 10.914, "beta": 116.15}, "sites": [["Y", "4i", -0.001, 0, 0.1693], ["Y", "4i", 0.1859, 0, 0.6247], ["Rh", "4i", 0.2776, 0, 0.1693], ["Sn", "4i", 0.3448, 0, 0.9477], ["Sn", "4i", 0.4716, 0, 0.618]], "relaxed_in": "r²SCAN", "before_relaxation": {"source": "a calculated one from the Alexandria database", "space_group": "C2/m", "cell": {"a": 10.972, "b": 4.514, "c": 10.924, "beta": 116.09}, "sites": [["Y", "4i", 0.0004, 0, 0.1704], ["Y", "4i", 0.185, 0, 0.6239], ["Rh", "4i", 0.2783, 0, 0.1702], ["Sn", "4i", 0.3452, 0, 0.9477], ["Sn", "4i", 0.4692, 0, 0.6174]]}}, "notes_on_the_results": {"notes": ["The relaxed crystal is itself among the listed phases, one built by analogy with a form of Y₂RhSi₂.", "No lower state came from starting with parallel spins."]}, "run_times": {"relaxation_and_ground_state": ["The learned potential PET-MAD, first guess at the structure, which DFT may not use (10 atoms): 15 s on 4 vCPUs (AMD EPYC).", "r²SCAN single point, 2 runs (10 atoms): 15 s (128 k-points, light settings) and 19 s (50 k-points, spin-polarised) on 4 vCPUs (AMD EPYC).", "r²SCAN single point, 3 runs (10 atoms): from 10 s (128 k-points, spin-polarised, light settings) to 16 s (450 k-points) on 16 vCPUs (AMD EPYC), summing to 36 s.", "r²SCAN relaxation (10 atoms, 196 k-points, 5 steps): 16 s on 16 vCPUs (AMD EPYC).", "r²SCAN single point with band energies (10 atoms, 240 k-points, bands at 278 k-points): 22 s on 16 vCPUs (AMD EPYC).", "r²SCAN single point with density of states (10 atoms, 100 k-points, 800-point k-mesh for the density of states): 11 s on 16 vCPUs (AMD EPYC).", "r²SCAN+SOC single point with density of states (10 atoms, 100 k-points, 800-point k-mesh for the density of states): 47 s on 16 vCPUs (AMD EPYC).", "Together these used 38 vCPU-minutes."]}}